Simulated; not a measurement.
{"formula": "Sn", "space_group": "P6/mmm", "property": "electric field gradients and quadrupole couplings", "method": {"name": "r²SCAN", "program": "dft", "known_error": "In our tests on 74 crystals, 83 quadrupole couplings of various elements lay typically 10% from the measured ones, and within 25% four times in five, though small ones can be far off."}, "notes": ["The gradients are for atoms at rest. Vzz is the tensor's principal value of largest size.", "Spin–orbit coupling is left out, which can move the gradients at and beside Sn. In our tests it moved some heavy elements' by next to nothing, and Bi's in Bi₂Se₃ by over half.", "The remaining notes are on the crystal's structure and ground state.", "r²SCAN puts grey tin, the reference for Sn, about 0.1 eV per atom too far below white tin, the metal (against the real difference in Mehl et al., arXiv:2010.07168). So a metal's formation energy can be about 0.1 eV too high for each Sn atom, as our fit to measured intermetallics also finds, with a wide scatter. That changes its energy above the hull only where elemental Sn is a competing phase."], "caution": "The crystal's structure or ground state is in some doubt; see the notes after the results.", "structure": {"cell": {"a": 3.241, "c": 3.025}, "sites": [["Sn", "1a", 0, 0, 0]], "relaxed_in": "r²SCAN", "starting_structure": "a calculated one from the Alexandria database"}, "values": {"sites": {"Sn": {"Vzz_1e21_V_per_m2": -8.26, "asymmetry": 0.0, "Vzz_axis": "along c (towards a neighbouring Sn)"}}}, "ground_state": {"method": "r²SCAN", "program": "dft", "energy_above_hull_meV_per_atom": 136, "magnetic_order": "none"}, "notes_on_the_results": {"notes": ["By Löwdin's projections, Sn's p orbital along the axis of Vzz holds 0.85 electrons, and the two across it 0.78 each on average. These counts move charge from anions to cations, so they compare only between sites with like neighbours, and to about 0.03 electron. In our tests an imbalance of under 0.2 electron followed the gradient poorly.", "The remaining notes are on the crystal's structure and ground state.", "The crystal's relaxation began in space group Pmmn with 2 atoms in the primitive cell, and ended within 0.03 Å of the higher symmetry of space group P6/mmm.", "Another structure of this formula, a measured one (COD 9008568) in space group Fd-3m, lies 135 meV per atom below the crystal."]}, "run_times": {"this_property": ["r²SCAN single point with electric field gradients, 2 runs (1 atom): 7 s (16,875 k-points) and 14 s (42,772 k-points) on 4 vCPUs (AMD EPYC).", "r²SCAN single point (1 atom, 8,800 k-points): 5 s on 4 vCPUs (AMD EPYC).", "Together these used 1.7 vCPU-minutes."]}}